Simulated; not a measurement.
{"subject": "Segregation of Cl in place of Co to the coincidence interface of B20 CoSi(001) with Ti(0001)", "series": ["Guests in place of Co at the coincidence interface of B20 CoSi(001) with Ti(0001), in which the guest changes", "Cl in place of Co at the interfaces of CoSi (B20), in which the other material or the faces that meet changes"], "method": "Plane-wave PAW r²SCAN, at a cutoff of 510 eV, with no spin–orbit coupling, zero-point energy or entropy. The periodic cell has 204 sites and one guest for every 1.15 nm² of the interface, 8.8 Å from its images. Its size is fixed, and its second interface, whose atoms are held, is 13.6 Å away across the CoSi. The learned potential PET-MAD proposed forms at the interface from 80 starts. r²SCAN relaxed 7 of those forms, mostly the likeliest to be lowest. The perfect crystal, in a cell of 128 sites, was searched likewise. Throughout, the perfect crystal included, the guest replaces one Co atom. It may prefer another sort of site, which isn't compared here. A guest beside a vacancy wasn't tried, and a large one may lie lower there. Nor was it tried on the sites of the Ti or inside that, where it may lie lower. Relaxations ran to 0.015 eV/Å, looser than the program's default, on 3 k-points with a Gaussian smearing of 0.25 eV. Each energy is a single point on 22 k-points, at a smearing of 0.15 eV, with a search for lower electronic states, extrapolated to no smearing. In those the program solves a few k-points and interpolates to the rest, which isn't its default, and the search's trials take a coarser mesh. The other cells' meshes are about as dense. The other methods are such single points on r²SCAN's lowest structures, scaled to their own volume of CoSi: PBEsol (390 eV, lengths × 1.0007) and RPBE (390 eV, lengths × 1.0174). Neighbours are an element's atoms up to 1.25 times as far as its nearest. A Bader charge is left out where the program warned that the basins are ill-defined. A segregation energy is a form's energy less that of the guest's lowest form in the perfect crystal, so a negative one means that the interface binds it. The perfect crystal's lowest form was also relaxed in r²SCAN in a cell of 432 sites. That changes its lowest energy by -0.12 eV in r²SCAN, and the segregation energies count from there. PBEsol and RPBE take r²SCAN's change. Whether the guest would dissolve or precipitate isn't tested.", "known_errors": "In our tests on 6 cases at interfaces, twice the area moved the lowest segregation energy by 0.04 eV on average (8% of the mean size, and at most 0.11 eV), and the change in the work of separation by 0.07 eV on average (8% of the mean size, and at most 0.18 eV). Harder searches on other potentials found a form over 0.05 eV lower, in the bulk or at the interface, in none of 20 random cases, and on the faces in 4 of 20. None of those tests had a compound wire or SiO2. ", "lab_check": "Too few measurements could be compared to pass or fail our segregation energies at interfaces. Against the only one, a loosely measured enthalpy at Al's interface with Al₂O₃, r²SCAN bound the guest too weakly, by 57% of the measured size.", "clean_interface": {"method": "r²SCAN", "surface_cells_of_wire_and_partner": [6, 15], "angle_between_their_shortest_lattice_vectors_deg": 0.0, "wire_strain_percent": 0, "partner_principal_strains_percent": [3.4, -0.5], "wire_thickness_A": 13.6, "partner_thickness_A": 8.8, "wire_atoms_in_a_full_layer": 24, "wire_atoms_added_at_the_interface": 0, "wires_outer_layers": [{"atoms": 24, "spacing_from_the_partners_first_layer_A": 2.34}], "pairs_across_the_interface": {"Co-Ti": {"shortest_A": 2.24, "within_3.43_A": {"pairs_per_nm2": 28.6, "mean_A": 2.86}}, "Si-Ti": {"shortest_A": 2.48, "within_3.25_A": {"pairs_per_nm2": 24.3, "mean_A": 2.77}}}, "work_of_separation_J_m2": 3.89, "work_of_parting_one_layer_within_the_wire_J_m2": 3.43, "partner": "Every layer of it has distorted, by 0.4 to 0.59 Å.", "doubts": ["Some of these results are doubtful; see the notes after them."], "found_by": "learned potentials' searches over translations and the number of the wire's formula units, with the lowest forms relaxed in r²SCAN. The orientation and termination were chosen, and the interface was kept sharp.", "notes_on_the_results": {"doubts": ["It has an electronic state 0.20 eV a cell below the one in which it was relaxed."]}}, "doubts": ["Some of these results are doubtful; see the notes after them."], "in_the_perfect_crystal": [{"form": "in place of Co", "r²SCAN": {"site_without_the_guest": {"neighbours": "7 Si at a mean 2.35 Å and 6 Co at a mean 2.70 Å", "Voronoi_volume_A3": 10.5}, "guest_off_that_site_A": 0.72, "guest_to_neighbours_A": {"Si": [2.15, 2.29, 2.53, 2.53, 2.56], "Co": [2.17, 2.67]}, "guest_Voronoi_volume_A3": 12.0, "largest_move_of_the_host_A": 0.4, "guest_Bader_charge_e": -1.01, "guest_Hirshfeld_moment_muB": 0.0}, "PBEsol": {"guest_Hirshfeld_moment_muB": 0.0}, "RPBE": {"guest_Hirshfeld_moment_muB": 0.0}}], "at_the_interface": [{"form": "in place of Co, 1.5 Å from the plane, towards the Ti", "such_places_per_nm2": 0.87, "note": "The guest or the wire has displaced an atom of the other material, so the interface is no longer sharp.", "r²SCAN": {"site_without_the_guest": {"neighbours": "2 Ti at a mean 2.46 Å, 5 Si at a mean 2.33 Å and 3 Co at a mean 2.64 Å", "Voronoi_volume_A3": 11.2}, "guest_off_that_site_A": 2.94, "guest_to_neighbours_A": {"Ti": [2.32, 2.38, 2.49, 2.52, 2.52, 2.58, 2.74]}, "guest_Voronoi_volume_A3": 14.5, "largest_move_of_the_host_A": 1.5, "guest_Hirshfeld_moment_muB": 0.0, "segregation_energy_eV": -7.03}}, {"form": "off its site, 1.2 Å from the plane, towards the Ti, with one Co site left empty 2.8 Å away", "such_places_per_nm2": 0.87, "r²SCAN": {"site_without_the_guest": {"neighbours": "2 Ti at a mean 2.46 Å, 5 Si at a mean 2.33 Å and 3 Co at a mean 2.64 Å", "Voronoi_volume_A3": 11.2}, "guest_off_that_site_A": 2.83, "guest_to_neighbours_A": {"Ti": [2.27, 2.31, 2.38, 2.4, 2.42], "Si": [2.95, 3.65]}, "guest_Voronoi_volume_A3": 14.3, "largest_move_of_the_host_A": 1.17, "guest_Bader_charge_e": -1.18, "guest_Hirshfeld_moment_muB": 0.0, "segregation_energy_eV": -5.93}, "PBEsol": {"guest_Hirshfeld_moment_muB": 0.0}, "RPBE": {"guest_Hirshfeld_moment_muB": 0.0}}, {"form": "off its site, 0.7 Å from the plane, towards the Ti, with one Co site left empty 1.7 Å away", "such_places_per_nm2": 0.87, "r²SCAN": {"site_without_the_guest": {"neighbours": "5 Si at a mean 2.35 Å, 2 Ti at a mean 2.59 Å and 3 Co at a mean 2.71 Å", "Voronoi_volume_A3": 11.8}, "guest_off_that_site_A": 1.7, "guest_to_neighbours_A": {"Ti": [2.26, 2.31, 2.33, 2.38, 2.46], "Si": [2.79, 3.25, 3.26, 3.33]}, "guest_Voronoi_volume_A3": 14.4, "largest_move_of_the_host_A": 0.44, "guest_Hirshfeld_moment_muB": 0.01, "segregation_energy_eV": -5.46}}, {"form": "off its site, 0.7 Å from the plane, towards the Ti, with one Co site (the roomiest) left empty 1.6 Å away", "such_places_per_nm2": 0.87, "r²SCAN": {"site_without_the_guest": {"neighbours": "5 Si at a mean 2.38 Å, 4 Ti at a mean 2.77 Å and 3 Co at a mean 2.72 Å", "Voronoi_volume_A3": 11.9}, "guest_off_that_site_A": 1.63, "guest_to_neighbours_A": {"Ti": [2.29, 2.29, 2.35, 2.46, 2.48], "Si": [3.01, 3.07, 3.25, 3.26]}, "guest_Voronoi_volume_A3": 14.9, "largest_move_of_the_host_A": 0.87, "guest_Bader_charge_e": -1.04, "guest_Hirshfeld_moment_muB": 0.0, "segregation_energy_eV": -5.15}}, {"form": "off its site, 0.7 Å from the plane, towards the Ti, with one Co site left empty 2.3 Å away", "such_places_per_nm2": 0.87, "r²SCAN": {"site_without_the_guest": {"neighbours": "5 Si at a mean 2.34 Å, 2 Ti at a mean 2.55 Å and 3 Co at a mean 2.64 Å", "Voronoi_volume_A3": 11.6}, "guest_off_that_site_A": 2.3, "guest_to_neighbours_A": {"Ti": [2.29, 2.37, 2.43, 2.49, 2.52], "Si": [2.53, 3.08]}, "guest_Voronoi_volume_A3": 15.0, "largest_move_of_the_host_A": 0.69, "guest_Hirshfeld_moment_muB": 0.01, "segregation_energy_eV": -5.08}}, {"form": "off its site, 0.8 Å from the plane, towards the Ti, with one Co site left empty 2.6 Å away", "such_places_per_nm2": 0.87, "r²SCAN": {"site_without_the_guest": {"neighbours": "6 Si at a mean 2.36 Å, 5 Co at a mean 2.73 Å and 2 Ti at a mean 2.99 Å", "Voronoi_volume_A3": 11.5}, "guest_off_that_site_A": 2.63, "guest_to_neighbours_A": {"Ti": [2.2, 2.25, 2.4, 2.41, 2.58], "Si": [2.7, 3.15, 3.36]}, "guest_Voronoi_volume_A3": 14.5, "largest_move_of_the_host_A": 0.81, "guest_Hirshfeld_moment_muB": 0.01, "segregation_energy_eV": -4.41}}], "lowest_form": {"segregation_energy_eV": {"r²SCAN": -5.93, "PBEsol": -5.6, "RPBE": -5.15}, "agreement": "The methods agree on the sign. In r²SCAN, PBEsol and RPBE the interface binds the guest. They span 0.78 eV, or 13% of the largest."}, "cohesion": {"method": "The cell is parted between its two materials by 13 Å of vacuum, with a dipole correction, and relaxed. The change in the work of separation is the guest's energy on the faces less that in its lowest form at the interface (Rice and Wang's measure), so a positive one strengthens it and a negative one embrittles it. This is ideal brittle parting, with no plasticity, and it matters only as far as the guest gathers there. r²SCAN relaxed 2 of the potential's forms on the faces. The two materials stay joined at the cell's second interface.", "lab_check": "This sort missed its lab check, of the sign of a guest's effect on adhesion. With the guest in the lowest form that counted on either face, r²SCAN (in some cases r²SCAN+rVV10) had the right sign in 12 of 13 cases where it lowers a measured adhesion, and in 6 of 11 where it raises one (3 of 11 before we found values on oxides' faces unsound, and stopped counting them). With the guest kept on the wire's face those were 9 of 13 and 9 of 11. Most of the measurements are loose, and a bare face can be far more reactive than a real one.", "doubts": ["Some of these results are doubtful; see the notes after them."], "with_the_guest_on_the_face_of_the_wire": {"form": "2.0 Å beyond the outermost plane of the face of CoSi, with one Co site left empty 2.7 Å away", "r²SCAN": {"site_without_the_guest": {"neighbours": "5 Si at a mean 2.31 Å and 3 Co at a mean 2.67 Å"}, "guest_off_that_site_A": 2.72, "guest_to_neighbours_A": {"Si": [2.1]}, "largest_move_of_the_host_A": 0.18, "guest_Bader_charge_e": -0.78, "guest_Hirshfeld_moment_muB": 0.01, "change_in_work_function_eV": 0.24, "segregation_energy_eV": -7.78}, "PBEsol": {"guest_Hirshfeld_moment_muB": 0.0}, "RPBE": {"guest_Hirshfeld_moment_muB": 0.01}, "change_in_work_of_separation_eV_per_guest": {"r²SCAN": -1.85, "PBEsol": -1.52, "RPBE": -2.11}, "at_this_coverage": {"r²SCAN": {"J_m2": -0.26, "percent_of_the_clean_work": -6.6}}, "agreement": "The methods agree on the sign. In r²SCAN, PBEsol and RPBE it lowers the work of this parting, which isn't the easiest. They span 0.59 eV, or 28% of the largest."}, "with_the_guest_on_the_face_of_the_other_material": {"form": "1.7 Å beyond the outermost plane of the face of Ti, with one Co site left empty on the other face", "r²SCAN": {"site_without_the_guest": {"neighbours": "5 Si at a mean 2.30 Å and 3 Co at a mean 2.67 Å"}, "guest_to_neighbours_A": {"Ti": [2.49, 2.51, 2.54]}, "largest_move_of_the_host_A": 0.18, "guest_Hirshfeld_moment_muB": 0.11, "change_in_work_function_eV": 0.02, "segregation_energy_eV": -9.3}, "PBEsol": {"guest_Hirshfeld_moment_muB": 0.07}, "RPBE": {"guest_Hirshfeld_moment_muB": 0.09}, "change_in_work_of_separation_eV_per_guest": {"r²SCAN": -3.36, "PBEsol": -3.13, "RPBE": -3.5}, "at_this_coverage": {"r²SCAN": {"J_m2": -0.47, "percent_of_the_clean_work": -12.0}}, "agreement": "The methods agree on the sign. In r²SCAN, PBEsol and RPBE it lowers the work of separation of the interface. They span 0.37 eV, or 11% of the largest."}, "notes_on_the_results": {"doubts": ["In r²SCAN, PBEsol and RPBE, on the faces, the cell without the guest is magnetic, and the guest can change its moments.", "The clean CoSi parts more easily within itself, so this isn't where the joint would break, and its own atoms may also gain by staying on the other face."]}}, "structure": {"about": "The lowest form at the interface, relaxed in r²SCAN, in Å, from the guest outwards. The interface is normal to z.", "cell": [[8.764, 0.0, 0.0], [-4.382, 13.147, 0.0], [-0.557, 0.852, 22.426]], "atoms": "Cl 0.00 0.00 0.00; Ti 0.74 -2.00 -0.78; Ti -1.35 1.86 0.24; Ti -1.24 -0.56 1.95; Ti 1.54 -0.08 1.84; Ti 1.52 1.83 -0.46; Ti -2.59 -1.21 -0.61; Si -1.70 0.96 -2.21; Co 0.58 0.91 -3.11; Ti 0.54 -2.73 2.20; Ti 0.51 2.67 2.29; Ti 3.39 -1.16 -0.02; Si 1.51 -1.18 -3.10; Si 2.83 0.84 -2.32; Co -0.69 3.03 -2.19; Ti -1.14 -3.77 0.18; Si -1.52 -3.22 -2.23; Ti 3.14 2.10 1.91; Ti 0.21 4.24 -0.41; Ti -4.12 1.32 -0.48; Ti 0.33 -0.73 4.31; Si -2.86 -1.19 -3.13; Ti -3.00 -2.66 1.84; Ti -3.88 -0.01 2.21; Ti -1.41 1.43 4.01; Ti -3.07 2.61 2.03; Si 1.50 3.20 -2.83; Si -0.70 -0.39 -4.45; Co 3.81 -1.26 -2.24; Co 0.63 -3.40 -3.10; Ti 1.42 -4.41 -0.46; Ti 3.09 -3.22 1.75; Si 2.83 -3.30 -2.28; Ti -2.92 3.92 -0.42; Ti 2.06 1.42 4.32; Co -1.59 1.85 -4.39; Ti -2.32 -1.13 4.32; Co -3.81 0.91 -3.19; Ti 3.04 -1.23 3.98; Si -2.91 3.12 -2.96; Ti -1.32 4.72 1.87; Co -1.56 -2.51 -4.44; Co 2.78 1.89 -4.38; Co 1.52 -0.33 -5.33; Si 0.65 1.84 -5.20; Ti -1.33 -3.77 3.94; Ti 1.42 5.23 1.93; Si 3.66 -0.38 -4.50; Co 2.82 -2.51 -4.46; Si 0.66 -2.58 -5.26; Co -0.72 -5.47 -2.16; Ti 1.43 -5.42 2.00; Si -0.71 4.01 -4.36; Si -1.59 5.38 -2.14; Co -2.84 -0.33 -5.33; Ti 2.13 -3.86 4.27; Co 0.59 5.35 -3.00; Ti 4.81 -3.83 -0.55; Ti -1.20 -5.80 1.89; Co -5.05 3.09 -2.14; Ti -4.07 1.94 4.47; Ti 0.39 4.61 4.36; Ti -2.27 4.09 4.36; Si 1.47 -5.60 -2.87; Si -0.70 -4.73 -4.41; Ti 0.27 2.51 6.01; Si -3.73 1.83 -5.25; Ti 0.39 -2.83 6.08; Co -0.67 -1.27 -6.60; Ti -1.15 0.13 6.70; Co 1.53 4.07 -5.25; Co 4.98 -3.40 -3.18; Ti 1.89 -0.16 6.57; Si -1.52 0.99 -6.61; Ti -3.98 5.18 2.30; Ti -5.63 4.11 0.07; Co 3.73 -5.55 -2.14; Ti 3.22 -6.34 0.08; Co -3.79 5.29 -3.02; Co -2.85 4.06 -5.25; Ti 4.81 -3.30 4.28; Co 1.53 -4.73 -5.28; Si 2.85 0.99 -6.61; Co -0.67 3.14 -6.53; Ti 0.34 -5.97 4.43; Ti -4.08 -0.19 6.23; Si 3.66 -4.75 -4.43; Ti 4.87 -5.26 2.16; Ti -4.04 6.33 -0.43; Ti -2.34 -2.42 6.73; Co 0.60 0.92 -7.46; Ti -2.41 2.67 6.72; Si -1.53 -3.43 -6.65; Co 3.72 -1.26 -6.61; Si 1.48 -1.24 -7.45; Si 5.05 -2.57 -5.30; Co -1.59 6.27 -4.30; Ti 3.27 -2.74 6.51; Si -5.11 4.01 -4.37; Ti 2.81 2.82 6.78; Ti -1.32 6.68 4.05; Si 2.85 -3.42 -6.65; Ti -2.30 -6.37 4.27; Si -2.90 -1.24 -7.46; Si 0.65 6.21 -5.17; Ti -5.77 4.06 4.13; Si 1.48 3.18 -7.39; Co 0.61 -3.48 -7.50; Si -5.94 5.36 -2.18; Ti -1.25 -4.95 6.54; Co -3.78 0.92 -7.47; Si 0.05 -1.65 8.34; Co 0.92 0.62 8.47; Ti -1.08 5.22 6.69; Si 5.88 -5.48 -2.94; Si -2.91 3.18 -7.40; Si -1.54 5.38 -6.58; Co -0.66 -5.65 -6.56; Ti 6.00 -6.37 -0.40; Ti 1.97 -5.37 6.71; Si -0.71 -0.42 -8.80; Co -5.06 3.15 -6.54; Si -0.12 2.64 8.45; Si -3.73 6.20 -5.17; Ti 2.02 5.63 6.66; Ti -4.05 5.07 6.24; Co -1.59 1.84 -8.72; Co -3.33 0.56 8.41; Co 0.60 5.32 -7.45; Co 0.95 -3.88 8.32; Co 5.92 -4.71 -5.30; Ti 4.71 -5.22 6.07; Co -1.59 -2.57 -8.79; Co 2.80 1.84 -8.73; Si -1.26 0.45 9.32; Co 3.72 -5.65 -6.56; Si 1.47 -5.61 -7.43; Si 3.67 -0.42 -8.82; Co 2.79 -2.57 -8.79; Si 3.15 0.48 9.06; Co 2.24 -1.69 9.18; Si -0.72 3.99 -8.76; Co 4.99 -3.48 -7.51; Co -2.15 -1.67 9.28; Co -5.96 6.27 -4.32; Si 4.48 -1.65 8.43; Co 0.90 4.69 8.46; Si 0.66 1.78 -9.57; Co 1.52 -0.39 -9.66; Co -3.78 5.32 -7.45; Si -4.24 2.66 8.59; Si -1.27 -3.93 9.05; Co 2.25 2.66 9.37; Si 0.66 -2.63 -9.65; Co -2.86 -0.39 -9.65; Co -2.17 2.66 9.48; Si -0.71 -4.80 -8.84; Co -3.33 4.81 8.44; Si 3.12 -3.99 9.02; Si -5.92 5.38 -6.58; Si 0.06 -6.24 8.36; Si -3.73 1.78 -9.58; Si -1.27 4.76 9.32; Co 1.53 4.03 -9.63; Si 0.94 -0.39 10.59; Co 5.33 -3.99 8.31; Si 3.66 -4.80 -8.84; Co 0.05 1.77 10.66; Co 0.05 -2.63 10.50; Co -2.86 4.03 -9.63; Co -1.59 6.22 -8.75; Si -5.10 3.99 -8.78; Co 1.52 -4.76 -9.72; Si 5.86 -5.61 -7.43; Co -0.65 -1.31 -10.93; Si -1.53 0.93 -10.90; Si -3.47 -0.41 10.63; Si 5.03 -2.64 -9.66; Co -2.15 -6.14 9.20; Co -0.66 3.09 -10.86; Si 4.42 -6.22 8.39; Co 2.21 -6.14 9.28; Si 2.85 0.93 -10.96; Si 0.93 3.96 10.69; Si 0.65 6.17 -9.62; Si 0.91 -4.78 10.55; Co -4.35 1.70 10.65; Co 3.71 -1.31 -10.96; Si -5.63 4.76 9.06; Si -1.53 -3.46 -11.05; Co 4.42 -2.66 10.51; Si -3.49 3.98 10.71; Si 2.84 -3.46 -11.09; Si -3.74 6.17 -9.63; Co 0.07 6.12 10.58; Co -5.97 6.22 -8.76; Si -1.54 5.33 -10.99; Co 5.91 -4.77 -9.71; Co -0.66 -5.69 -11.00; Co -5.05 3.09 -10.90; Si 5.30 -4.79 10.55; Co 3.72 -5.69 -10.98; Co -4.35 6.09 10.54; Si -5.92 5.32 -11.03"}, "notes_on_the_results": {"doubts": ["r²SCAN gives CoSi moments here that are probably that functional's error, and which have moved its values at such interfaces by up to about 30%. So the other methods are the better guide.", "A form at the interface that relaxed about 1.1 eV lower isn't counted, since in it the materials mixed.", "In r²SCAN, at the interface, the cell without the guest is magnetic, which may be an artefact."]}, "run_times": ["relaxations with the learned potential PET-MAD, which propose the guest's sites, 3 runs (128 to 204 atoms): 88 to 964 s each on 16 vCPUs (AMD EPYC, Intel Xeon).", "r²SCAN relaxation, 3 runs (128 atoms): 131 to 255 s each on 8 vCPUs (AMD EPYC, Intel Xeon).", "r²SCAN single point, with a search for lower electronic states, in the DFT code, 4 runs (128 to 204 atoms): 32 to 570 s each on one H200.", "r²SCAN single point, with a search for lower electronic states, in the DFT code (128 atoms): 860 s on 16 vCPUs (Intel Xeon).", "PBEsol stresses of the perfect crystal, for its lattice, in the DFT code (8 atoms): 11 s on 16 vCPUs (AMD EPYC).", "PBEsol single point, with a search for lower electronic states, in the DFT code, 2 runs (128 atoms): 222 to 552 s each on 16 vCPUs (AMD EPYC, Intel Xeon).", "RPBE stresses of the perfect crystal, for its lattice, in the DFT code (8 atoms): 11 s on 16 vCPUs (AMD EPYC).", "RPBE single point, with a search for lower electronic states, in the DFT code, 2 runs (128 atoms): 271 to 487 s each on 16 vCPUs (AMD EPYC, Intel Xeon).", "r²SCAN relaxation, 14 runs (204 atoms): 368 to 2,513 s each on 16 vCPUs (AMD EPYC, Intel Xeon).", "r²SCAN single point, with a search for lower electronic states, in the DFT code, in which at least one calculation stopped for want of memory (204 atoms): 12,739 s on 16 vCPUs (Intel Xeon).", "r²SCAN single point, with a search for lower electronic states, in the DFT code, 6 runs (204 atoms): 2,359 to 6,414 s each on 32 vCPUs (AMD EPYC, Intel Xeon).", "PBEsol single point, with a search for lower electronic states, in the DFT code, 3 runs (204 atoms): 27 to 73 s each on one H100.", "PBEsol single point, with a search for lower electronic states, in the DFT code, 2 runs (204 atoms): 26 to 52 s each on one H200.", "RPBE single point, with a search for lower electronic states, in the DFT code, 3 runs (204 atoms): 53 to 59 s each on one H100.", "RPBE single point, with a search for lower electronic states, in the DFT code, 2 runs (204 atoms): 42 to 53 s each on one H200.", "r²SCAN relaxation (204 atoms): 47 s on one H200.", "r²SCAN relaxation, 4 runs (204 to 432 atoms): 19 to 48 s each on one H100.", "r²SCAN single point, with a search for lower electronic states, in the DFT code, 5 runs (128 to 432 atoms): 53 to 236 s each on one H100."]}